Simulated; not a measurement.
{"formula": "ScUSe3", "space_group": "Cmcm", "property": "orbital make-up of the electronic states", "method": {"name": "r²SCAN, with Löwdin's projections of the states", "program": "our DFT code", "known_error": "In our tests on 61 crystals, our DFT code and VASP agreed within 0.05 eV on a centre and 1 point on a share nine times in ten, but another choice of orbitals often changes a share by 10 to 60% of itself, and typically moves a centre by 0.1 eV, or by 0.3 for an early metal's d and 0.7 for a metal's p."}, "notes": ["Our DFT code projects the states on free atoms' orbitals, made orthogonal by Löwdin's method, and our own script averages over energy, so counts and shares are approximate.", "A shell's centre is the mean energy of the middle 80% of its filled states, over all its element's atoms, and its marks are the means around their 10% and 90% points. Its count includes its share of the bonds, so a formally empty shell has one too.", "Energies are from the Fermi level, and states are counted down to −12 eV, or −17 for Sc 3d, U 6d and Se 4p. A shell may have gaps between its marks, so its centre is a mean and needn't be a level. Weight in a distant band can pull a mark far out, and the centre too.", "In reality the 5f states of U are much changed by spin–orbit coupling and by correlation, which are left out, so their figures are only a rough guide.", "Densities of states are of both spins, and are converged to about 5%, except beside narrow peaks and in dips. Those at the Fermi level are averaged over about 0.1 eV, so beside a steep edge they take in its tail.", "The rest of the states lies in shells that aren't named, such as most elements' outer s, or in no orbital, as between the atoms. Most metals' empty p shells aren't projected on, so their neighbours' counts and shares take in part of that weight.", "The d shells of Sc and U are wide enough to take in part of the neighbours' states, so their weight in the filled states and at the Fermi level can be too high.", "These states are calculated without spin–orbit coupling, which would split Se 4p.", "The remaining notes are on the crystal's structure and ground state.", "A partly filled 5f shell has several states in r²SCAN, and a calculation can end in one that is up to 0.1 eV per atom above the lowest, with another gap and another ranking of the magnetic orders.", "The ground state's moments on uranium are the spins alone, without the orbital moments that spin–orbit coupling brings. The real moments on uranium, and their order, may be quite different, or they may vanish.", "r²SCAN puts the filled 5f levels of uranium too high and the empty ones too low, which can close a gap.", "The ground state's band edges weren't searched for again with spin–orbit coupling, so its gap with that may be too wide. The ground state's two gaps alone don't show whether spin–orbit coupling has inverted the bands.", "r²SCAN can give a metal moments that are too large, or that the real one lacks, and can choose the wrong order."], "caution": "The crystal's structure or ground state is in some doubt; see the notes after the results.", "values": {"filled_shells": {"Sc 3d": {"electrons_per_atom": 1.7, "centre_eV": null, "lower_mark_eV": null, "upper_mark_eV": -1.5}, "U 6d": {"electrons_per_atom": 2.1, "centre_eV": null, "lower_mark_eV": null, "upper_mark_eV": -1.9}, "U 5f": {"electrons_per_atom": 3.1, "centre_eV": -0.64, "lower_mark_eV": -2.5, "upper_mark_eV": -0.4}, "Se 4p": {"electrons_per_atom": 4.6, "centre_eV": -3.6, "lower_mark_eV": -5.2, "upper_mark_eV": -2.2}}, "states_at_the_fermi_level_per_eV_per_atom": 0.1, "mean_states_per_eV_per_atom_in_ranges_from_the_fermi_level": {"−1.5 to 0 eV": 0.41, "−0.3 to 0 eV": 0.13, "0 to 0.3 eV": 0.15, "0 to 1.5 eV": 0.88}, "shares_at_the_fermi_level_percent": {"U 5f": 64, "Sc 3d": 18, "U 6d": 8, "Se 4p": 8, "the rest": 2}, "states_at_the_fermi_level_per_eV_per_atom_of_its_element": {"Sc 3d": 0.092, "U 6d": 0.043, "U 5f": 0.33, "Se 4p": 0.013}}, "structure": {"cell": {"a": 3.924, "b": 12.783, "c": 9.696}, "sites": [["Sc", "4a", 0, 0, 0], ["U", "4c", 0, 0.2519, 0.25], ["Se", "4c", 0, 0.9204, 0.25], ["Se", "8f", 0, 0.3588, 0.5592]], "relaxed_in": "r²SCAN", "starting_structure": "a calculated one from the Open Quantum Materials Database"}, "ground_state": {"method": "r²SCAN", "program": "our DFT code", "energy_above_hull_meV_per_atom": 0, "magnetic_order": "antiferromagnetic"}, "notes_on_the_results": {"notes": ["Part of Sc 3d lies far down, among the s bands, which pull its lower mark down to −9.1 eV, and can pull its centre too, which comes out at −3.66 eV, so neither is given as a value.", "Part of U 6d lies far down, among the s bands, which pull its lower mark down to −13.5 eV, and can pull its centre too, which comes out at −4.90 eV, so neither is given as a value.", "Within 1.5 eV of the Fermi level the density of states, per eV and atom and averaged over about 0.1 eV, is highest (1.95) at −0.45 eV. It stays above half of that from −0.58 to −0.33 eV. Unaveraged, it is under 0.002, as in a gap or a very light band, from about −1.05 to −0.75 eV.", "The remaining notes are on the crystal's structure and ground state.", "The ground state's bands, in r²SCAN, touch or overlap only slightly, and that functional can close a real gap."]}, "run_times": {"this_property": ["Our DFT code, r²SCAN single point with density of states (20 atoms, 108 k-points, 714-point k-mesh for the density of states, spin-polarised): 3.0 min on 16 vCPUs (Intel Xeon)."]}}